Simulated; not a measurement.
{"formula": "CoAu4Zn5", "space_group": "P4/mmm", "property": "Mössbauer parameters", "of": {"nucleus": "197Au"}, "method": {"name": "r²SCAN", "program": "dft", "known_error": "Those of linear gold(I) were 11 to 38% too small, and those of square-planar gold(III) up to 1.9 mm/s off, most of all where the measured one is near zero. These runs use the DFT code's usual PAW data, as the ground state did."}, "notes": ["The hyperfine field rests on the calculated magnetic order, leaves out its orbital and dipolar parts, which can be as large, and isn't given as a value. It has hardly been tested at this nucleus, and may be several times off.", "Spin–orbit coupling is left out, which can move the gradients at and beside Au. In our tests it moved some heavy elements' by next to nothing, and Bi's in Bi₂Se₃ by over half.", "The gradients are those of the magnetic state, whose order, uneven filling of the orbitals or slight distortion can give a site a gradient or an asymmetry that the structure's symmetry forbids.", "The remaining notes are on the crystal's structure and ground state.", "r²SCAN puts the magnetic metals Cr, Fe and Co too low in energy beside many of their compounds, so one that has been made can seem unstable, most of all where that element is among its competing phases.", "r²SCAN can give a metal moments that are too large, or that the real one lacks, and can choose the wrong order."], "caution": "Some of these results are doubtful; see the notes after them.", "values": {"sites": {"Au1": {"isomer_shift_mm_per_s": null, "quadrupole_splitting_mm_per_s": -0.6, "Vzz_1e21_V_per_m2": -5.68, "asymmetry": 0, "Vzz_axis": "along c (towards a neighbouring Co)", "contact_hyperfine_field_T": null}, "Au2": {"isomer_shift_mm_per_s": null, "quadrupole_splitting_mm_per_s": 0.2, "Vzz_1e21_V_per_m2": 1.9, "asymmetry": 0, "Vzz_axis": "along c", "contact_hyperfine_field_T": null}}}, "structure": {"cell": {"a": 3.119, "c": 15.353}, "sites": [["Co", "1a", 0, 0, 0], ["Au", "2g", 0, 0, 0.1879], ["Au", "2g", 0, 0, 0.395], ["Zn", "1d", 0.5, 0.5, 0.5], ["Zn", "2h", 0.5, 0.5, 0.0844], ["Zn", "2h", 0.5, 0.5, 0.2921]], "relaxed_in": "r²SCAN", "starting_structure": "a calculated one from the Alexandria database"}, "ground_state": {"method": "r²SCAN", "program": "dft", "energy_above_hull_meV_per_atom": 32, "magnetic_order": "antiferromagnetic"}, "notes_on_the_results": {"notes": ["The parameters are for atoms at rest. Velocities are for the γ ray of 77.3 keV. The splitting has the sign of eQVzz, for the ground level's tabulated quadrupole moment Q of +547 mb (Stone, IAEA, INDC(NDS)-0833, 2021). A site's number counts its element's sites in the structure's order.", "At Au1 the isomer shift comes out as +1.99 mm/s.", "At Au1, a coarser mesh of k-points changes the quadrupole splitting by 0.04 mm/s.", "At Au1 the calculation gives a contact hyperfine field of size 26.4 T.", "At Au2 the isomer shift comes out as +2.05 mm/s.", "At Au2, a coarser mesh of k-points changes the quadrupole splitting by 0.02 mm/s.", "At Au2 the calculation gives a contact hyperfine field of size 16.6 T.", "By Löwdin's projections in the DFT code, Au1's d orbitals hold 9.78 electrons, and dxy + dx²−y² − (dxz + dyz)/2 − dz² is +0.01, with z along the axis of Vzz; Au2's d orbitals hold 9.79 electrons, and dxy + dx²−y² − (dxz + dyz)/2 − dz² is 0.00, with z along the axis of Vzz. These counts move charge from anions to cations, so they compare only between sites with like neighbours, and to about 0.03 electron. A positive imbalance makes Vzz more positive, but uneven p orbitals, which aren't counted, often outweigh it.", "The isomer shift is against a source in Pt, from the density at the nucleus by a straight line that is fitted to the measured shifts of 12 sites. It misses those by nearly a fifth of their range, so the shift isn't given as a value."]}, "run_times": {"this_property": ["r²SCAN single point with electric field gradients, 3 runs (20 atoms, 600 k-points, spin-polarised): 52 to 73 s each on 16 vCPUs (Intel Xeon), summing to 3.1 min.", "r²SCAN search for the lowest filling of the orbitals with electric field gradients (20 atoms, 600 k-points, spin-polarised): 2.2 min on 16 vCPUs (Intel Xeon).", "r²SCAN single point with electric field gradients on a coarser k-mesh as a check (20 atoms, 288 k-points, spin-polarised): 2.4 min on 4 vCPUs (Intel Xeon).", "r²SCAN single point (20 atoms, 288 k-points, spin-polarised): 56 s on 16 vCPUs (AMD EPYC).", "Together these used 1.8 vCPU-hours."]}}